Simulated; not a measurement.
{"series": "Si on In in InGaZnO₄", "what_changes": "the dopant's concentration, and with it the shape of its ordered array", "about": "These values are gathered from the members' own records, and the series may have further members that aren't given here. A pair of members is compared in the methods that have both. The methods disagree on it if two put it in opposite orders, each by more than any stated margin, and it's otherwise too close to tell if one is within that margin. Signs are counted likewise. A percentage is null where the mean size is within the margin. Agreement between methods doesn't show that they're right.", "quantities": [{"quantity": "free electrons for each dopant, with holes negative", "methods_and_checks": ["Plane-wave PAW calculations in VASP 6.6.1 (our patched build) of ordered supercells with the undoped lattice, on r²SCAN's structures (with rVV10 in a layered host), with no spin–orbit coupling. Our own script unfolds their bands onto the host's."], "members": [{"member": "4% of the In sites (4.9×10²⁰ cm⁻³)", "r²SCAN": 1.0, "TASK": 1.0, "LAK": 1.0}, {"member": "6.25% of the In sites (7.7×10²⁰ cm⁻³)", "r²SCAN": 1.0, "TASK": 1.0, "LAK": 1.0}, {"member": "11.1% of the In sites (1.4×10²¹ cm⁻³)", "HSE06": 1.0, "r²SCAN": 1.0, "TASK": 1.0, "LAK": 1.0}, {"member": "25% of the In sites (3.1×10²¹ cm⁻³)", "HSE06": 1.0, "r²SCAN": 1.0, "TASK": 1.0, "LAK": 1.0}], "agreement": {"margin": 0.15, "all methods": {"on_each_member's_sign": {"agree": 4, "disagree": 0}, "on_each_pair's_order": {"agree": 0, "disagree": 0, "too_close_to_tell": 6}}, "TASK against r²SCAN": {"on_each_member's_sign": {"agree": 4, "disagree": 0}, "on_each_pair's_order": {"agree": 0, "disagree": 0, "too_close_to_tell": 6}, "mean_difference": 0.0, "mean_absolute_difference_as_percent_of_the_mean_size": 0.0, "mean_absolute_difference_in_changes_between_members_as_percent_of_their_mean_size": null}, "LAK against r²SCAN": {"on_each_member's_sign": {"agree": 4, "disagree": 0}, "on_each_pair's_order": {"agree": 0, "disagree": 0, "too_close_to_tell": 6}, "mean_difference": 0.0, "mean_absolute_difference_as_percent_of_the_mean_size": 0.0, "mean_absolute_difference_in_changes_between_members_as_percent_of_their_mean_size": null}, "HSE06 against r²SCAN": {"on_each_member's_sign": {"agree": 2, "disagree": 0}, "on_each_pair's_order": {"agree": 0, "disagree": 0, "too_close_to_tell": 1}, "mean_difference": 0.0, "mean_absolute_difference_as_percent_of_the_mean_size": 0.0, "mean_absolute_difference_in_changes_between_members_as_percent_of_their_mean_size": null}}}, {"quantity": "the change in the gap between the host's band edges, at the undoped lattice, in eV", "methods_and_checks": ["Plane-wave PAW calculations in VASP 6.6.1 (our patched build) of ordered supercells with the undoped lattice, on r²SCAN's structures (with rVV10 in a layered host), with no spin–orbit coupling. Our own script unfolds their bands onto the host's. None of these functionals has the carriers' dynamical screening, which narrows a real doped crystal's gap, and only the hybrid has part of their exchange. The gap's narrowing by carriers missed our check: for Si in β-Ga₂O₃ and Zn in GaAs, HSE06 gave only about 12% of that inferred from measurements, and the meta-GGAs about 5%. For 11 isovalent dopants in tetrahedral hosts and In₂O₃, HSE06's change of gap, with the lattice free, always had the measured sign, and a median error of 0.02 eV, or 18% (15 to 34% in the meta-GGAs). It missed our check on the differences between one host's dopants. The array's shape matters. For 147 dopants in two shapes of cell, scaled to one concentration, r²SCAN's change of gap differed by a median of 0.012 eV (28% of it), and for one in ten by over 0.04 eV, or more than its own size. The edges are the host's own, at 0.33 of the way from Γ to Z and at Γ, and each is the mean of any states that the dopant splits, at one k-point of the cell. Its own states, a split-off one or another valley may lie further into the gap."], "members": [{"member": "4% of the In sites (4.9×10²⁰ cm⁻³)", "r²SCAN": -0.049, "TASK": -0.063, "LAK": -0.048}, {"member": "6.25% of the In sites (7.7×10²⁰ cm⁻³)", "r²SCAN": -0.079, "TASK": -0.107, "LAK": -0.079}, {"member": "11.1% of the In sites (1.4×10²¹ cm⁻³)", "HSE06": -0.277, "r²SCAN": -0.136, "TASK": -0.172, "LAK": -0.134}, {"member": "25% of the In sites (3.1×10²¹ cm⁻³)", "HSE06": -0.575, "r²SCAN": -0.295, "TASK": -0.37, "LAK": -0.296}], "agreement": {"margin": 0.01, "all methods": {"on_each_member's_sign": {"agree": 4, "disagree": 0}, "on_each_pair's_order": {"agree": 6, "disagree": 0}}, "TASK against r²SCAN": {"on_each_member's_sign": {"agree": 4, "disagree": 0}, "on_each_pair's_order": {"agree": 6, "disagree": 0}, "mean_difference": -0.0382, "mean_absolute_difference_as_percent_of_the_mean_size": 27.4, "mean_absolute_difference_in_changes_between_members_as_percent_of_their_mean_size": 24.0}, "LAK against r²SCAN": {"on_each_member's_sign": {"agree": 4, "disagree": 0}, "on_each_pair's_order": {"agree": 6, "disagree": 0}, "mean_difference": 0.0005, "mean_absolute_difference_as_percent_of_the_mean_size": 0.7, "mean_absolute_difference_in_changes_between_members_as_percent_of_their_mean_size": 1.3}, "HSE06 against r²SCAN": {"on_each_member's_sign": {"agree": 2, "disagree": 0}, "on_each_pair's_order": {"agree": 1, "disagree": 0}, "mean_difference": -0.21, "mean_absolute_difference_as_percent_of_the_mean_size": 97.7, "mean_absolute_difference_in_changes_between_members_as_percent_of_their_mean_size": 87.4}}}, {"quantity": "the change in the gap once the lattice is free, in eV", "methods_and_checks": ["Plane-wave PAW calculations in VASP 6.6.1 (our patched build) of ordered supercells with the undoped lattice, on r²SCAN's structures (with rVV10 in a layered host), with no spin–orbit coupling. Our own script unfolds their bands onto the host's. None of these functionals has the carriers' dynamical screening, which narrows a real doped crystal's gap, and only the hybrid has part of their exchange. The gap's narrowing by carriers missed our check: for Si in β-Ga₂O₃ and Zn in GaAs, HSE06 gave only about 12% of that inferred from measurements, and the meta-GGAs about 5%. For 11 isovalent dopants in tetrahedral hosts and In₂O₃, HSE06's change of gap, with the lattice free, always had the measured sign, and a median error of 0.02 eV, or 18% (15 to 34% in the meta-GGAs). It missed our check on the differences between one host's dopants. The array's shape matters. For 147 dopants in two shapes of cell, scaled to one concentration, r²SCAN's change of gap differed by a median of 0.012 eV (28% of it), and for one in ten by over 0.04 eV, or more than its own size. The edges are the host's own, at 0.33 of the way from Γ to Z and at Γ, and each is the mean of any states that the dopant splits, at one k-point of the cell. Its own states, a split-off one or another valley may lie further into the gap. To that is added the undoped host's change of gap, in r²SCAN, under the strain that would free the doped cell."], "members": [{"member": "4% of the In sites (4.9×10²⁰ cm⁻³)", "r²SCAN": -0.035, "TASK": -0.049, "LAK": -0.034}, {"member": "6.25% of the In sites (7.7×10²⁰ cm⁻³)", "r²SCAN": -0.057, "TASK": -0.084, "LAK": -0.056}, {"member": "11.1% of the In sites (1.4×10²¹ cm⁻³)", "HSE06": -0.235, "r²SCAN": -0.094, "TASK": -0.13, "LAK": -0.092}, {"member": "25% of the In sites (3.1×10²¹ cm⁻³)", "HSE06": -0.469, "r²SCAN": -0.189, "TASK": -0.264, "LAK": -0.191}], "agreement": {"margin": 0.01, "all methods": {"on_each_member's_sign": {"agree": 4, "disagree": 0}, "on_each_pair's_order": {"agree": 6, "disagree": 0}}, "TASK against r²SCAN": {"on_each_member's_sign": {"agree": 4, "disagree": 0}, "on_each_pair's_order": {"agree": 6, "disagree": 0}, "mean_difference": -0.038, "mean_absolute_difference_as_percent_of_the_mean_size": 40.5, "mean_absolute_difference_in_changes_between_members_as_percent_of_their_mean_size": 38.5}, "LAK against r²SCAN": {"on_each_member's_sign": {"agree": 4, "disagree": 0}, "on_each_pair's_order": {"agree": 6, "disagree": 0}, "mean_difference": 0.0005, "mean_absolute_difference_as_percent_of_the_mean_size": 1.6, "mean_absolute_difference_in_changes_between_members_as_percent_of_their_mean_size": 2.4}, "HSE06 against r²SCAN": {"on_each_member's_sign": {"agree": 2, "disagree": 0}, "on_each_pair's_order": {"agree": 1, "disagree": 0}, "mean_difference": -0.21, "mean_absolute_difference_as_percent_of_the_mean_size": 148.8, "mean_absolute_difference_in_changes_between_members_as_percent_of_their_mean_size": 146.3}}}, {"quantity": "the Fermi level's depth into the conduction band, in eV", "methods_and_checks": ["Plane-wave PAW calculations in VASP 6.6.1 (our patched build) of ordered supercells with the undoped lattice, on r²SCAN's structures (with rVV10 in a layered host), with no spin–orbit coupling. Our own script unfolds their bands onto the host's. The rise of the absorption edge, or of the Fermi level over the valence edge, missed our check: for 10 donors in oxides and GaN, HSE06's was always above the measured one, by a median of 0.24 eV, or 82%, and the meta-GGAs' by 0.23 to 0.29 eV. It had the right order in 39 of the 41 pairs of one lab's samples that differ by over 0.05 eV. Between two shapes of cell, for 120 donors and acceptors in r²SCAN, the dopant's effect on the Fermi level differed by a median of 0.006 eV (2% of its depth), and for one in ten by over 0.04 eV (9%). Its effect on the mass differed by under 4% of the mass for nine in ten."], "members": [{"member": "4% of the In sites (4.9×10²⁰ cm⁻³)", "r²SCAN": 0.785, "TASK": 0.711, "LAK": 0.759}, {"member": "6.25% of the In sites (7.7×10²⁰ cm⁻³)", "r²SCAN": 0.995, "TASK": 0.914, "LAK": 0.966}, {"member": "11.1% of the In sites (1.4×10²¹ cm⁻³)", "HSE06": 1.358, "r²SCAN": 1.33, "TASK": 1.242, "LAK": 1.3}, {"member": "25% of the In sites (3.1×10²¹ cm⁻³)", "HSE06": 2.039, "r²SCAN": 1.925, "TASK": 1.837, "LAK": 1.894}], "agreement": {"margin": 0.03, "all methods": {"on_each_member's_sign": {"agree": 4, "disagree": 0}, "on_each_pair's_order": {"agree": 6, "disagree": 0}}, "TASK against r²SCAN": {"on_each_member's_sign": {"agree": 4, "disagree": 0}, "on_each_pair's_order": {"agree": 6, "disagree": 0}, "mean_difference": -0.0828, "mean_absolute_difference_as_percent_of_the_mean_size": 6.6, "mean_absolute_difference_in_changes_between_members_as_percent_of_their_mean_size": 1.3}, "LAK against r²SCAN": {"on_each_member's_sign": {"agree": 4, "disagree": 0}, "on_each_pair's_order": {"agree": 6, "disagree": 0}, "mean_difference": -0.029, "mean_absolute_difference_as_percent_of_the_mean_size": 2.3, "mean_absolute_difference_in_changes_between_members_as_percent_of_their_mean_size": 0.4}, "HSE06 against r²SCAN": {"on_each_member's_sign": {"agree": 2, "disagree": 0}, "on_each_pair's_order": {"agree": 1, "disagree": 0}, "mean_difference": 0.071, "mean_absolute_difference_as_percent_of_the_mean_size": 4.4, "mean_absolute_difference_in_changes_between_members_as_percent_of_their_mean_size": 14.5}}}, {"quantity": "the electrons' optical mass, in free electron masses", "methods_and_checks": ["Plane-wave PAW calculations in VASP 6.6.1 (our patched build) of ordered supercells with the undoped lattice, on r²SCAN's structures (with rVV10 in a layered host), with no spin–orbit coupling. Our own script unfolds their bands onto the host's. The masses missed our check against measured plasma energies: for 10 pairs of host and dopant, HSE06's median error was 32%, and the meta-GGAs' 19 to 34%. In HSE06, Mo in In₂O₃ got no mass, and counts as a miss. P in Ge was within 1%, Sn in In₂O₃ about 10% too light, C in GaAs 45% too heavy, and Nb in SrTiO₃ 65% too light. Two labs' masses for Al in ZnO themselves differ by a factor of 1.8. Between two shapes of cell, for 120 donors and acceptors in r²SCAN, the dopant's effect on the Fermi level differed by a median of 0.006 eV (2% of its depth), and for one in ten by over 0.04 eV (9%). Its effect on the mass differed by under 4% of the mass for nine in ten."], "members": [{"member": "4% of the In sites (4.9×10²⁰ cm⁻³)", "r²SCAN": 0.357, "TASK": 0.371, "LAK": 0.362}, {"member": "6.25% of the In sites (7.7×10²⁰ cm⁻³)", "r²SCAN": 0.396, "TASK": 0.406, "LAK": 0.399}, {"member": "11.1% of the In sites (1.4×10²¹ cm⁻³)", "HSE06": 0.45, "r²SCAN": 0.474, "TASK": 0.482, "LAK": 0.473}, {"member": "25% of the In sites (3.1×10²¹ cm⁻³)", "HSE06": 0.66, "r²SCAN": 0.715, "TASK": 0.713, "LAK": 0.701}], "agreement": {"margin": 0.05, "all methods": {"on_each_member's_sign": {"agree": 4, "disagree": 0}, "on_each_pair's_order": {"agree": 5, "disagree": 0, "too_close_to_tell": 1}}, "TASK against r²SCAN": {"on_each_member's_sign": {"agree": 4, "disagree": 0}, "on_each_pair's_order": {"agree": 5, "disagree": 0, "too_close_to_tell": 1}, "mean_difference": 0.0075, "mean_absolute_difference_as_percent_of_the_mean_size": 1.8, "mean_absolute_difference_in_changes_between_members_as_percent_of_their_mean_size": 4.3}, "LAK against r²SCAN": {"on_each_member's_sign": {"agree": 4, "disagree": 0}, "on_each_pair's_order": {"agree": 5, "disagree": 0, "too_close_to_tell": 1}, "mean_difference": -0.00175, "mean_absolute_difference_as_percent_of_the_mean_size": 1.2, "mean_absolute_difference_in_changes_between_members_as_percent_of_their_mean_size": 5.3}, "HSE06 against r²SCAN": {"on_each_member's_sign": {"agree": 2, "disagree": 0}, "on_each_pair's_order": {"agree": 1, "disagree": 0}, "mean_difference": -0.0395, "mean_absolute_difference_as_percent_of_the_mean_size": 6.6, "mean_absolute_difference_in_changes_between_members_as_percent_of_their_mean_size": 12.9}}}, {"quantity": "the electrons' optical mass over that of the undoped host's rigid bands with as many, less one, in %", "methods_and_checks": ["Plane-wave PAW calculations in VASP 6.6.1 (our patched build) of ordered supercells with the undoped lattice, on r²SCAN's structures (with rVV10 in a layered host), with no spin–orbit coupling. Our own script unfolds their bands onto the host's. Between two shapes of cell, for 120 donors and acceptors in r²SCAN, the dopant's effect on the Fermi level differed by a median of 0.006 eV (2% of its depth), and for one in ten by over 0.04 eV (9%). Its effect on the mass differed by under 4% of the mass for nine in ten."], "members": [{"member": "4% of the In sites (4.9×10²⁰ cm⁻³)", "r²SCAN": 1.0, "TASK": 1.0, "LAK": 1.0}, {"member": "6.25% of the In sites (7.7×10²⁰ cm⁻³)", "r²SCAN": 1.0, "TASK": 1.0, "LAK": 1.0}, {"member": "11.1% of the In sites (1.4×10²¹ cm⁻³)", "HSE06": -1.0, "r²SCAN": 2.0, "TASK": 2.0, "LAK": 2.0}, {"member": "25% of the In sites (3.1×10²¹ cm⁻³)", "HSE06": 4.0, "r²SCAN": 9.0, "TASK": 9.0, "LAK": 9.0}], "agreement": {"margin": 8.0, "all methods": {"on_each_member's_sign": {"agree": 0, "disagree": 0, "too_close_to_tell": 4}, "on_each_pair's_order": {"agree": 0, "disagree": 0, "too_close_to_tell": 6}}, "TASK against r²SCAN": {"on_each_member's_sign": {"agree": 1, "disagree": 0, "too_close_to_tell": 3}, "on_each_pair's_order": {"agree": 0, "disagree": 0, "too_close_to_tell": 6}, "mean_difference": 0.0, "mean_absolute_difference_as_percent_of_the_mean_size": null, "mean_absolute_difference_in_changes_between_members_as_percent_of_their_mean_size": null}, "LAK against r²SCAN": {"on_each_member's_sign": {"agree": 1, "disagree": 0, "too_close_to_tell": 3}, "on_each_pair's_order": {"agree": 0, "disagree": 0, "too_close_to_tell": 6}, "mean_difference": 0.0, "mean_absolute_difference_as_percent_of_the_mean_size": null, "mean_absolute_difference_in_changes_between_members_as_percent_of_their_mean_size": null}, "HSE06 against r²SCAN": {"on_each_member's_sign": {"agree": 0, "disagree": 0, "too_close_to_tell": 2}, "on_each_pair's_order": {"agree": 0, "disagree": 0, "too_close_to_tell": 1}, "mean_difference": -4.0, "mean_absolute_difference_as_percent_of_the_mean_size": null, "mean_absolute_difference_in_changes_between_members_as_percent_of_their_mean_size": null}}}, {"quantity": "the rise of the vertical absorption edge with electrons, at the undoped lattice, in eV", "methods_and_checks": ["Plane-wave PAW calculations in VASP 6.6.1 (our patched build) of ordered supercells with the undoped lattice, on r²SCAN's structures (with rVV10 in a layered host), with no spin–orbit coupling. Our own script unfolds their bands onto the host's. None of these functionals has the carriers' dynamical screening, which narrows a real doped crystal's gap, and only the hybrid has part of their exchange. The rise of the absorption edge, or of the Fermi level over the valence edge, missed our check: for 10 donors in oxides and GaN, HSE06's was always above the measured one, by a median of 0.24 eV, or 82%, and the meta-GGAs' by 0.23 to 0.29 eV. It had the right order in 39 of the 41 pairs of one lab's samples that differ by over 0.05 eV."], "members": [{"member": "4% of the In sites (4.9×10²⁰ cm⁻³)", "r²SCAN": 0.739, "TASK": 0.65, "LAK": 0.713}, {"member": "6.25% of the In sites (7.7×10²⁰ cm⁻³)", "r²SCAN": 0.918, "TASK": 0.81, "LAK": 0.89}, {"member": "11.1% of the In sites (1.4×10²¹ cm⁻³)", "HSE06": 1.09, "r²SCAN": 1.202, "TASK": 1.081, "LAK": 1.174}, {"member": "25% of the In sites (3.1×10²¹ cm⁻³)", "HSE06": 1.467, "r²SCAN": 1.632, "TASK": 1.47, "LAK": 1.6}], "agreement": {"margin": 0.03, "all methods": {"on_each_member's_sign": {"agree": 4, "disagree": 0}, "on_each_pair's_order": {"agree": 6, "disagree": 0}}, "TASK against r²SCAN": {"on_each_member's_sign": {"agree": 4, "disagree": 0}, "on_each_pair's_order": {"agree": 6, "disagree": 0}, "mean_difference": -0.12, "mean_absolute_difference_as_percent_of_the_mean_size": 10.7, "mean_absolute_difference_in_changes_between_members_as_percent_of_their_mean_size": 7.8}, "LAK against r²SCAN": {"on_each_member's_sign": {"agree": 4, "disagree": 0}, "on_each_pair's_order": {"agree": 6, "disagree": 0}, "mean_difference": -0.0285, "mean_absolute_difference_as_percent_of_the_mean_size": 2.5, "mean_absolute_difference_in_changes_between_members_as_percent_of_their_mean_size": 0.6}, "HSE06 against r²SCAN": {"on_each_member's_sign": {"agree": 2, "disagree": 0}, "on_each_pair's_order": {"agree": 1, "disagree": 0}, "mean_difference": -0.138, "mean_absolute_difference_as_percent_of_the_mean_size": 9.8, "mean_absolute_difference_in_changes_between_members_as_percent_of_their_mean_size": 12.3}}}, {"quantity": "the lattice's mean linear strain over the dopants' density, in Å³", "methods_and_checks": ["r²SCAN in VASP 6.6.1 (our patched build): the stress of an ordered supercell, relaxed at the undoped lattice, over the host's stiffness. Against measured lattices, for 17 dopants in Si, Ge, diamond, GaAs, GaSb and two oxides, the median error in the strain over the dopants' density was 0.25 Å³, or 9%, with every sign right, which passed our check. In those oxides, Nb's in SrTiO₃ was 1% too large, and Sn's in In₂O₃ 37% too small. It has no layered host."], "members": [{"member": "4% of the In sites (4.9×10²⁰ cm⁻³)", "r²SCAN": -3.36}, {"member": "6.25% of the In sites (7.7×10²⁰ cm⁻³)", "r²SCAN": -3.37}, {"member": "11.1% of the In sites (1.4×10²¹ cm⁻³)", "r²SCAN": -3.36}, {"member": "25% of the In sites (3.1×10²¹ cm⁻³)", "r²SCAN": -3.34}]}]}